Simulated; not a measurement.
{"formula": "K2AgVCl6", "space_group": "C2/m", "property": "electric field gradients and quadrupole couplings", "method": {"name": "r²SCAN+U+rVV10 (U = 1 eV on V)", "program": "dft", "known_error": "In our tests on 74 crystals, none a known magnet or with a U, 83 quadrupole couplings lay typically 10% from the measured ones, but small ones can be far off, and in four salts with nearly degenerate d orbitals Fe's Mössbauer splittings were mostly 1.6 to 3 times too large."}, "notes": ["The gradients are for atoms at rest. Vzz is the tensor's principal value of largest size. A coupling is the size of eQVzz/h, for the isotope's tabulated quadrupole moment Q (Stone, IAEA, INDC(NDS)-0833, 2021). A site's number counts its element's sites in the structure's order.", "The gradients are those of the magnetic state, whose order, uneven filling of the orbitals or slight distortion can give a site a gradient or an asymmetry that the structure's symmetry forbids. Where it makes a site's atoms differ, the largest is given. An NQR line leaves out the hyperfine field of that order, which would split it.", "The remaining notes are on the crystal's structure and ground state.", "In our tests on five chlorides and bromides, the gap in r²SCAN with a U was up to 1.5 eV too narrow.", "r²SCAN+U+rVV10 can choose the wrong magnetic order, or give one to a crystal that really has none.", "With a U, an order of the d orbitals can distort a crystal far more than it really does."], "caution": "Some of these results are doubtful; see the notes after them.", "values": {"sites": {"K": {"Vzz_1e21_V_per_m2": 0.73, "asymmetry": 0.55, "isotope": "39K", "quadrupole_coupling_size_MHz": 1.07, "highest_NQR_line_MHz": 0.559}, "Ag": {"Vzz_1e21_V_per_m2": -4.53, "asymmetry": 0.16}, "V": {"Vzz_1e21_V_per_m2": -6.47, "asymmetry": 0.74, "isotope": "51V", "quadrupole_coupling_size_MHz": 8.13, "highest_NQR_line_MHz": 1.64}, "Cl1": {"Vzz_1e21_V_per_m2": 6.87, "asymmetry": 0.81, "Vzz_axis": "towards a neighbouring V", "isotope": "35Cl", "quadrupole_coupling_size_MHz": 13.6, "highest_NQR_line_MHz": 7.49}, "Cl2": {"Vzz_1e21_V_per_m2": 6.52, "asymmetry": 0.56, "Vzz_axis": "towards a neighbouring V", "isotope": "35Cl", "quadrupole_coupling_size_MHz": 12.9, "highest_NQR_line_MHz": 6.76}}}, "structure": {"cell": {"a": 11.605, "b": 6.84, "c": 6.613, "beta": 103.7}, "sites": [["K", "4i", 0.328, 0, 0.2625], ["Ag", "2a", 0, 0, 0], ["V", "2c", 0, 0, 0.5], ["Cl", "4i", 0.1716, 0, 0.7985], ["Cl", "8j", 0.088, 0.2458, 0.3302]], "relaxed_in": "r²SCAN+U+rVV10 (U = 1 eV on V)", "starting_structure": "a calculated one, made by putting other elements into a structure from the Materials Project or the Crystallography Open Database and relaxing it with the learned potential PET-OMat"}, "ground_state": {"method": "r²SCAN+U+rVV10", "program": "dft", "energy_above_hull_meV_per_atom": 22, "magnetic_order": "antiferromagnetic", "kind_of_order_is_decided_in_this_method": false}, "notes_on_the_results": {"notes": ["By Löwdin's projections, Cl1's p orbital along the axis of Vzz holds 1.79 electrons, and the two across it 1.91 each on average; Cl2's p orbital along the axis of Vzz holds 1.77 electrons, and the two across it 1.90 each on average. These counts move charge from anions to cations, so they compare only between sites with like neighbours, and to about 0.03 electron. In our tests an imbalance of under 0.2 electron followed the gradient poorly.", "Where the asymmetry is near 1, Vzz's sign and axis say little.", "The remaining notes are on the crystal's structure and ground state.", "The crystal's relaxation began in space group P-3m1 with 10 atoms in the primitive cell, and didn't keep that symmetry.", "Another structure of this formula, one from Alexandria in space group P-1, lies 17 meV per atom below the crystal.", "The magnetic order is undecided, since the lowest states are too close to rank with confidence.", "The gap depends on the order: in r²SCAN+U+rVV10 and on the same k-points, another state, with a net moment of 2.0 μB per formula unit, has a gap that is 0.06 eV narrower.", "The electrons with a U may settle in several states, and this is the lowest that a search found in this cell."]}, "run_times": {"this_property": ["r²SCAN+U+rVV10 single point with electric field gradients (20 atoms, 98 k-points, spin-polarised): 23 s on 16 vCPUs (AMD EPYC).", "r²SCAN+U+rVV10 single point (20 atoms, 98 k-points, spin-polarised): 58 s on 16 vCPUs (Intel Xeon).", "Together these used 22 vCPU-minutes."]}}